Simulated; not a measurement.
{"formula": "Ba2YMoO6", "space_group": "P2_1/c", "property": "band gap and magnetic moments under pressure", "method": {"name": "r²SCAN+U (U = 2.7 eV on Mo), from cells of slightly less and more volume with the shape and atoms relaxed, at 0 K", "program": "dft", "known_error": "In our tests of r²SCAN on nine mostly stiff crystals without moments, the gap's dE/d ln V was on average 1.0 eV from the measured one and its dE/dP 7 meV per GPa, though a soft crystal's error per GPa can be many times that, and those tests say nothing of a magnet's slopes."}, "notes": ["The remaining notes are on the crystal's structure and ground state.", "The crystal's structure is within 0.1 Å of space group C2/m.", "The gap in r²SCAN+U may be too narrow, but a U on Mo or W can also open a gap in a crystal that is really a metal.", "r²SCAN+U can choose the wrong magnetic order, or give one to a crystal that really has none.", "A U can give moments to a compound with one d electron that really has none, as it does the metal SrVO₃, and VO₂, whose ions really pair."], "caution": "Some of these results are doubtful; see the notes after them.", "values": {"gap_slope_with_pressure_meV_per_GPa": -11.2, "gap_slope_with_log_volume_eV": 1.62, "least_direct_gap_slope_with_log_volume_eV": null, "log_moment_slope_with_log_volume": 0.28, "hydrostatic_bulk_modulus_GPa": 145}, "structure": {"cell": {"a": 5.938, "b": 5.929, "c": 10.334, "beta": 125.05}, "sites": [["Ba", "4e", 0.2504, -0.0001, 0.7501], ["Y", "2a", 0, 0, 0], ["Mo", "2d", 0.5, 0, 0.5], ["O", "4e", 0.2522, 0.2384, 0.4903], ["O", "4e", 0.2623, 0.771, 0.4912], ["O", "4e", 0.2812, -0.0005, 0.2626]], "relaxed_in": "r²SCAN+U (U = 2.7 eV on Mo)", "starting_structure": "a guess, made by putting other elements into a known structure and scaling its cell"}, "ground_state": {"method": "r²SCAN+U", "program": "dft", "energy_above_hull_meV_per_atom": 0, "band_gap_eV": 0.74, "magnetic_order": "ferromagnetic"}, "notes_on_the_results": {"notes": ["With 2% less and more volume (steps of 0.02 in ln V), and the shape and atoms relaxed, in the same magnetic order, the pressure changes by +3.02 and −2.76 GPa, which is a bulk modulus of 145 GPa. Each 1% of volume changes a by 0.29%, b by 0.34% and c by 0.34%, and the angles too.", "The r²SCAN+U gap changes by −31 meV when squeezed and by +33 meV when stretched, so dE/d ln V is 1.62 eV and dE/dP is −11.2 meV per GPa.", "The least direct gap is given no slope, since the cell folds the bands of a smaller one.", "The integral of the spin density's size, which is 0.12 μB per atom, changes by −0.56% when squeezed and by +0.57% when stretched, so d ln m/d ln V is 0.28. The net moment doesn't change.", "Its elastic constants didn't settle whether the structure is mechanically stable, and these results are for it with its symmetry kept."]}, "run_times": {"this_property": ["r²SCAN+U relaxation in a fixed cell, 7 runs (20 atoms, 140 k-points, spin-polarised): from 44 s (2 steps) to 2.6 min (6 steps) on 16 vCPUs (Intel Xeon), summing to 12 min.", "r²SCAN+U single point with band energies, 3 runs (20 atoms, 140 k-points, spin-polarised): from 45 s (bands at 60 k-points) to 56 s (bands at 82 k-points) on 16 vCPUs, summing to 2.6 min.", "Together these used 4.0 vCPU-hours."]}}